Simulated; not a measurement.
{"formula": "CaAu2Zn3", "space_group": "P6/mmm", "property": "orbital make-up of the electronic states", "method": {"name": "r²SCAN, with Löwdin's projections of the states", "program": "our DFT code", "known_error": "In our tests on 61 crystals, our DFT code and VASP agreed within 0.05 eV on a centre and 1 point on a share nine times in ten, but another choice of orbitals often changes a share by 10 to 60% of itself, and typically moves a centre by 0.1 eV, or by 0.3 for an early metal's d and 0.7 for a metal's p."}, "notes": ["Our DFT code projects the states on free atoms' orbitals, made orthogonal by Löwdin's method, and our own script averages over energy, so counts and shares are approximate.", "A shell's centre is the mean energy of the middle 80% of its filled states, over all its element's atoms, and its marks are the means around their 10% and 90% points. Its count includes its share of the bonds, so a formally empty shell has one too.", "In our tests against measurement (in arXiv:1505.05245 and arXiv:2007.11150), r²SCAN put the d states of Zn and Cd 1.6 to 3.2 eV too high.", "Energies are from the Fermi level, and states are counted down to −12 eV, or −17 for Zn 3d. A shell may have gaps between its marks, so its centre is a mean and needn't be a level. Weight in a distant band can pull a mark far out, and the centre too.", "Densities of states are of both spins, and are converged to about 5%, except beside narrow peaks and in dips. Those at the Fermi level are averaged over about 0.1 eV, so beside a steep edge they take in its tail.", "The empty d shell of Ca is projected on for the shares, and not for the counts.", "The d shell of Ca is wide enough to take in part of the neighbours' states, so its weight at the Fermi level can be too high.", "These states are calculated without spin–orbit coupling, which would split Au 5d."], "caution": "Some of these results are doubtful; see the notes after them.", "structure": {"cell": {"a": 5.402, "c": 4.348}, "sites": [["Ca", "1a", 0, 0, 0], ["Au", "2c", "1/3", "2/3", 0], ["Zn", "3g", 0.5, 0, 0.5]], "relaxed_in": "r²SCAN", "starting_structure": "a calculated one from the Alexandria database"}, "values": {"filled_shells": {"Au 5d": {"electrons_per_atom": 9.8, "centre_eV": -5.03, "lower_mark_eV": -6.6, "upper_mark_eV": -3.8}, "Zn 3d": {"electrons_per_atom": 10.0, "centre_eV": -7.64, "lower_mark_eV": -8.1, "upper_mark_eV": -6.9}}, "states_at_the_fermi_level_per_eV_per_atom": 0.36, "mean_states_per_eV_per_atom_in_ranges_from_the_fermi_level": {"−1.5 to 0 eV": 0.33, "−0.3 to 0 eV": 0.41, "0 to 0.3 eV": 0.31, "0 to 1.5 eV": 0.32}, "shares_at_the_fermi_level_percent": {"Ca 3d": 21, "Au 5d": 5, "Zn 3d": 1, "the rest": 73}, "states_at_the_fermi_level_per_eV_per_atom_of_its_element": {"Ca 3d": 0.46, "Au 5d": 0.056, "Zn 3d": 0.007}}, "ground_state": {"method": "r²SCAN", "program": "our DFT code", "energy_above_hull_meV_per_atom": 5, "magnetic_order": "none"}, "notes_on_the_results": {"notes": ["Within 1.5 eV of the Fermi level the density of states, per eV and atom and averaged over about 0.1 eV, is highest (0.42) at −0.35 eV. Within 1.5 eV of the Fermi level it is lowest (0.22) at −1.45 eV.", "The rest of the states lies in shells that aren't named, such as most elements' outer s, or in no orbital, as between the atoms. At the Fermi level it is so large that the named shells are a poor description. Most metals' empty p shells aren't projected on, so their neighbours' counts and shares take in part of that weight."]}, "run_times": {"this_property": ["Our DFT code, r²SCAN single point with density of states, 2 runs (6 atoms, 8×8×8 k-mesh, 2,940-point k-mesh for the density of states): 23 to 25 s each on 4 vCPUs (AMD EPYC).", "Of these, the runs added for the analysis of the shells (methods run: r²SCAN) used 1.7 vCPU-minutes.", "Of these, the runs added for the analysis of the Fermi level (methods run: r²SCAN) used 92 vCPU-seconds.", "A calculation may also rest on runs that weren't added for it."]}}